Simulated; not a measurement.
{"formula": "PrB3O6", "space_group": "C2/c", "property": "elastic stiffness", "method": {"name": "r²SCAN, from the stresses under strains of about 1% with the atoms relaxed, at 0 K", "program": "our DFT code", "known_error": "In our tests of r²SCAN on semiconductors and insulators without moments, the bulk modulus was typically 6% from the measured one (167 crystals), and the shear modulus 4%, mostly too high (57)."}, "notes": ["The constants are the independent ones, in Voigt's notation, with x along a and y in the plane of a and b.", "The first three moduli are a polycrystal's, as Hill's means of Reuss's and Voigt's bounds, and they give the sound speeds and the Debye temperature. The hydrostatic bulk modulus is a single crystal's, in the limit of zero pressure. The minimum conductivity is Cahill's estimate of what vibrations alone would carry in the same solid fully disordered, at high temperature, and isn't the crystal's.", "An elastically stable crystal can still have unstable vibrations.", "With 4f held in the core, any softening from those electrons' order or their response to a strain is left out. In our tests on 19 such crystals of trivalent lanthanides, eight of them elements, the bulk modulus was typically 4% from the measured one.", "The remaining notes are on the crystal's structure and ground state.", "Pr is calculated as trivalent, with its 4f electrons held in the core, so their moment and levels are left out. Its PAW file is pslibrary's, regenerated with an added f projector that was set by agreement with VASP.", "Pr's filled 4f level can really lie above the anions' bands, and narrow the gap greatly.", "The gap in r²SCAN is usually too narrow, unless a real 4f level lies inside it."], "caution": "Some of these results are doubtful; see the notes after them.", "structure": {"cell": {"a": 9.852, "b": 8.141, "c": 6.421, "beta": 126.71}, "sites": [["Pr", "4e", 0, 0.1981, 0.25], ["B", "4e", 0, 0.7787, 0.25], ["B", "8f", 0.2257, 0.4319, 0.0826], ["O", "8f", 0.1025, 0.3122, 0.9915], ["O", "8f", 0.1058, 0.1128, 0.7135], ["O", "8f", 0.2009, 0.414, 0.4998]], "relaxed_in": "r²SCAN", "starting_structure": "a measured one from the Crystallography Open Database"}, "values": {"bulk_modulus_GPa": 134, "shear_modulus_GPa": 59.7, "young_modulus_GPa": 156, "poisson_ratio": 0.31, "elastically_stable": true, "elastic_constants_GPa": {"C11": 192, "C12": 83.8, "C13": 112, "C22": 255, "C23": 116, "C33": 221, "C44": 95.3, "C55": 97.5, "C66": 56.6, "C15": 42.9, "C25": 32.1, "C35": 39.2, "C46": 54.1}, "density_g_per_cm3": 4.33, "hydrostatic_bulk_modulus_GPa": 125, "bulk_modulus_bounds_GPa": [125, 143], "shear_modulus_bounds_GPa": [45.8, 73.6], "universal_anisotropy_index": 3.2, "bulk_over_shear_modulus": 2.25, "young_moduli_along_x_y_z_GPa": [127, 188, 134], "linear_compressibilities_along_x_y_z_per_TPa": [3.8, 2.15, 2.05], "longitudinal_sound_speed_km_per_s": 7.02, "transverse_sound_speed_km_per_s": 3.71, "mean_sound_speed_km_per_s": 4.15, "debye_temperature_K": 567, "minimum_lattice_thermal_conductivity_W_per_m_K": 1.7}, "ground_state": {"method": "r²SCAN", "program": "our DFT code", "energy_above_hull_meV_per_atom": 0, "magnetic_order_without_4f_moments": "none"}, "notes_on_the_results": {"notes": ["The crystal is so anisotropic that its polycrystal's shear modulus, and what follows from that, is only a rough guide."]}, "run_times": {"this_property": ["Our DFT code, r²SCAN relaxation in a fixed cell for the elastic constants, 9 runs (20 atoms, 100 k-points): from 8 s (2 steps) to 21 s (6 steps) on 16 vCPUs (AMD EPYC), summing to 2.4 min."]}}